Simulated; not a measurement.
{"formula": "Cu2CdSnSe4", "space_group": "I-42m", "property": "barrier to an atom's migration", "of": {"atom": "Cu", "mechanism": "vacancy", "path": "the easiest that leads in all three directions"}, "method": {"name": "r²SCAN in a supercell, on paths from nudged elastic bands in the learned potential PET-MAD", "program": "The DFT code, with UPET 0.3.1 and ASE 3.30 for the paths", "known_error": "For vacancies in eight pure metals in our tests, plain r²SCAN missed measured barriers by 0.12 eV on average."}, "notes": ["The barrier is the least energy, above the lowest form of one isolated vacancy, at which the hops that were found join into one network in three directions. The energy to make the vacancy, its binding to other defects, and zero-point motion are left out.", "The supercell has 64 atoms and repeats every 11.7 Å, with the crystal's lattice held. The vacancy is neutral, since the crystal comes out as a metal. If the real one has a gap, its vacancy may be charged, and have another barrier.", "The potential's own figures, the neighbours at the saddle and the size corrections come from structures that the learned potential PET-MAD relaxed and DFT didn't. The potential was trained on r²SCAN.", "Each energy has its own size correction, for the strain between the defect and its periodic copies, which the potential finds in a cell of 320 atoms.", "The search follows a limited number of forms and hops, and can miss a lower path.", "Fixed settings of the search for hops, unless a run says otherwise: BFGS relaxes the defect's forms to 0.015 eV/Å or for 150 steps, whichever comes first. Each hop is first relaxed halfway along, in up to 5 of the roomiest ways past the atoms in between. Only hops that may bear on a barrier, and a few more, get a band, by one of those ways. Another way gets one only if its middle lies below that band's top, so a lower way can be missed. A band starts with 5 to 9 images between its ends, and has springs of 1 eV/Å² and the improved tangent. FIRE moves it to 0.3 eV/Å or for 25 steps, and then, with its top image climbing and looser limits for the others, to 0.04 eV/Å or for 80 steps. A band that passes a resting place is split there. A top image that hasn't settled is then moved on its own, by BFGS. A hop is given up if its ends relax to other places, if over 0.12 eV/Å is left on its top image, or if an atom jumps over 2.2 Å between images. In a larger cell BFGS relaxes each form and saddle to 0.01 eV/Å or for 110 steps, with a saddle kept from moving along its band. Any band still running 120 minutes into the search is stopped, and so is any relaxation at 180 minutes.", "Fixed settings of DFT's correction of a hop: it takes up to 10 quasi-Newton steps, which start from the potential's force constants and move no atom over 0.2 Å. They end once the next is predicted to change the energy by under 0.02 eV, or 0.06 after the last that is allowed, and that change is added. A saddle whose first forces reach 0.15 eV/Å (rms) is also tested by a step off it, if any step is left.", "The values leave out spin–orbit coupling.", "The remaining notes are on the crystal's structure and ground state.", "r²SCAN puts Cu's and Ag's filled d levels too high, so such a compound's gap is typically 0.6 to 1.1 eV too narrow, and can close."], "values": {"barrier_in_all_three_directions_eV": 1.15, "hops_calculated_in_DFT": [{"between": "two Cu sites", "length_Å": 5.73, "direction": "along c", "saddle_above_the_lowest_form_eV": 1.08}, {"between": "two Cu sites", "length_Å": 4.14, "direction": "along ⟨110⟩", "saddle_above_the_lowest_form_eV": 1.15}, {"between": "two Cu sites", "length_Å": 5.85, "direction": "along a", "saddle_above_the_lowest_form_eV": 1.21}], "neighbours_of_the_moving_atom": {"at_the_limiting_saddle": "3 Se at 2.28 to 2.47 Å and 1 Sn at 2.88 Å", "nearest_other_atom_there": "Se at 3.38 Å", "nearest_Se_there_had_they_not_moved": "1.99 to 2.59 Å", "nearest_Se_when_it_is_on_its_lattice_site": "4 at 2.42 Å"}, "size_correction_in_the_barrier_eV": -0.01, "by_the_learned_potential_alone": {"barrier_in_all_three_directions_eV": 1.16, "energies_along_the_limiting_hop_without_size_correction_eV": [0.0, 0.17, 0.46, 1.0, 1.18, 0.99, 0.47, 0.16, 0.0], "limiting_hop_bows_by_Å": 0.9}}, "structure": {"cell": {"a": 5.853, "c": 11.467}, "sites": [["Cu", "4d", 0, 0.5, 0.25], ["Cd", "2a", 0, 0, 0], ["Sn", "2b", 0, 0, 0.5], ["Se", "8i", 0.2441, 0.2441, 0.3595]], "relaxed_in": "r²SCAN", "starting_structure": "a measured one from the Crystallography Open Database"}, "ground_state": {"method": "r²SCAN", "program": "dft", "energy_above_hull_meV_per_atom": 7, "magnetic_order": "none"}, "notes_on_the_results": {"notes": ["For the lowest vacancy, the limiting saddle and the other saddles, DFT's energy is that of a structure which the potential relaxed and DFT didn't, since DFT's forces on it were already small.", "On the potential's vacancy and saddle, r²SCAN found forces of 0.03 eV/Å (rms), for which the change from relaxing, under 0.02 eV, was only estimated.", "The easiest path, which crosses the crystal along c, takes 1.08 eV, by a calculation that rests partly on structures which only the potential relaxed. The search tries no hop longer than 6.3 Å, and the 1.08 eV hop is nearly that long, so it may have missed a lower path. The 1.08 eV is by Cu's own sites alone, and a path by way of Cd's is probably lower.", "In the supercell the potential has 1.06 eV for the saddle that limits its own easiest path, and on the same structures, with no atom moved, a second potential, PET-OMat, has 1.04 eV."]}, "run_times": {"this_property": ["The learned potential PET-MAD, relaxations and nudged elastic bands for a vacancy's hops, then single points of the smaller cell in PET-OMat (63 atoms, at least 3 paths, minima and saddles relaxed again with 319 atoms): 3.4 min on 16 vCPUs (AMD EPYC).", "The learned potential PET-MAD, finite-difference Hessian to precondition DFT's steps, 4 runs (63 atoms): 37 to 63 s each on 4 vCPUs, summing to 3.5 min.", "r²SCAN single point, 4 runs (63 atoms, 32 k-points): 70 s to 8.7 min each on 16 vCPUs, summing to 15 min.", "Together these used 5.1 vCPU-hours."]}}